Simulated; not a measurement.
{"formula": "LiBaVF6", "space_group": "C2", "property": "magnetic ground state among collinear orders", "method": {"name": "r²SCAN+U (U = 1 eV on V)", "program": "dft", "known_error": "On oxides and halides with a U in our tests, it told rightly whether a magnet has a net moment or is an antiferromagnet in 158 of 184, missed measured ordered moments by 0.3 μB on average, and gave an order to 10 of 11 that really have none. Its competing phases and elements may have used any of our builds. Put on one zero, their energies agreed within 0.13 meV per atom in nine of ten, but about one magnetic run in fifty ended in another state."}, "notes": ["The moments are spins alone, and a site's is that within a sphere whose radius is about 0.4 of its atom's shortest bond.", "The crystal's structure is within 0.1 Å of space group P312.", "In our tests on five chlorides and bromides, the gap in r²SCAN with a U was up to 1.5 eV too narrow. We have tested no fluoride, whose gap may be several eV too narrow.", "With a U, an order of the d orbitals can distort a crystal far more than it really does."], "caution": "Some of these results are doubtful; see the notes after them.", "structure": {"cell": {"a": 5.276, "b": 9.073, "c": 5.577, "beta": 90.47}, "sites": [["Li", "2a", 0, 0, 0], ["Ba", "2b", 0, 0.3321, 0.5], ["V", "2a", 0, 0.6653, 0], ["F", "4c", 0.1182, 0.8275, 0.2002], ["F", "4c", 0.1823, 0.5276, 0.2011], ["F", "4c", 0.1974, 0.1479, 0.1991]], "relaxed_in": "r²SCAN+U (U = 1 eV on V)", "starting_structure": "a calculated one from the Alexandria database"}, "values": {"magnetic_order": "ferromagnetic", "kind_of_order_is_decided_in_this_method": false, "net_moment_μB_per_formula_unit": 2.0, "magnetisation_T": 0.17, "site_moments_μB": {"V": 1.54}, "list_of_orders": [{"order": "parallel spins", "energy_meV_per_magnetic_atom": 0}, {"order": "spins opposed in none of the V–V pairs at 5.25 Å and all at 5.58 Å", "energy_meV_per_magnetic_atom": 0.0}, {"order": "spins opposed in half of the V–V pairs at 5.25 Å and all at 5.58 Å", "energy_meV_per_magnetic_atom": 0.1}, {"order": "spins opposed in half of the V–V pairs at 5.25 Å and none at 5.58 Å", "energy_meV_per_magnetic_atom": 0.1}, {"order": "spins opposed in all of the V–V pairs at 5.25 Å and all at 5.58 Å", "energy_meV_per_magnetic_atom": 0.1}]}, "ground_state": {"method": "r²SCAN+U", "program": "dft", "energy_above_hull_meV_per_atom": 23}, "notes_on_the_results": {"notes": ["By their coarse meshes of k-points, the list's energies can be several meV off.", "The lowest orders that were compared lie within 1 meV per magnetic atom of each other, so in this method the crystal would order only below about 10 K, if at all, unless other pairs of spins couple more strongly.", "The crystal's relaxation began in space group P312 with 9 atoms in the primitive cell, and didn't keep that symmetry.", "The magnetic order is undecided, since the lowest states are too close to rank with confidence. One of them has opposed spins and no net moment, and the values are for another.", "This is the lowest state found from seven collinear starts. The list's distances and energies, per V, are from rougher runs with fewer k-points, on the structure relaxed from parallel spins. With the full k-points, and relaxed only where that promised a gain, the best other state lies within 0.1 meV per V of it. The list leaves out further states, from +0.1 up.", "The electrons with a U may settle in several states, and this is the lowest that a search found in this cell. The orbitals with a U have less symmetry than the starting structure, and the atoms were free to follow. A run that starts from free atoms' orbitals, with high parallel spins, ends instead in another insulating state. That lies 5 meV per atom above the lowest state that a search of the orbitals finds, with both on a starting guess that a learned potential had relaxed and DFT hadn't."]}}